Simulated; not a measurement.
{"material": "amorphous SiO₂/largely crystalline HfO₂ with an oxide layer of 75% Lu and 25% Ti", "family": "dipole layers between amorphous silica and largely crystalline hafnia", "design": {"dopant": "Lu", "codopant": "Ti", "share": 25}, "added_cations_1e14_per_cm2": {"Lu": 5.44, "Ti": 1.81}, "method": "Learned potentials made this structure. NEP89 quenched the two films, and PET-MAD relaxed them, and then, with every mass set to 25 u, melted the middle of the stack at 5000 K, held it at 3200 K for 4.5 ps, cooled it to 1400 K in 9 ps and then to 100 K, and relaxed it. r²SCAN at 500 eV (PAW, Γ point, dipole correction) then relaxed it for up to 12 steps, towards 0.12 eV/Å. Atoms tagged 0 stayed where the potentials put them, and those tagged 2 moved as one body. The undoped stacks' and crystalline oxides' values were calculated beforehand in the DFT code, with the same PAW files. A threshold shift is the vacuum step of a blank, which is the same stack with a layer of HfO₂, less this stack's.", "check_against_measurements": "This method missed its check: for six elements, differences between mean shifts were 0.32 V off, where 0.25 was allowed and predicting no change gives 0.44. That supports a large change's direction, and not its size. The other quantities are unchecked. No measured shift was compared for Lu. Measured with Ti alone, in other stacks: about +0.25 V for 1 nm of its oxide (Maeng et al., Applied Physics Letters 96, 082905, 2010).", "limits": "There is no silicon channel, gate metal or fixed charge, and the layer was put at the interface by hand. The potentials have no explicit long-range electrostatics. PET-MAD's energies favour large dipoles more than r²SCAN's do, so it probably exaggerates differences between layers. The slab's free faces can set its gap. The melt's height is fixed by an assumed volume for each oxide, which the added thickness mostly repeats.", "note": "This is one small glass. Its step scatters from glass to glass by 0.6 to 1.2 V, depending on the layer, so only the mean of many is a prediction. A state's shares are as the DFT code divides it among the atoms, and another division would give other shares.", "zero_of_the_shifts": "The blank only adds HfO₂ to HfO₂, which should shift nothing, yet its vacuum step lies 0.26 ± 0.05 V from that of the stack with no layer, for an unknown cause. So the zero of these shifts is unsure by about that much, and those from the blank were mostly more negative than the measured ones. This layer's mean shift is negative from the blank and positive from the stack with no layer, so the calculation doesn't show which way it moves a threshold.", "threshold_shift_of_all_cells_V": {"mean": -0.221, "standard_error": 0.071, "cells": 128, "mean_from_the_stack_with_no_layer": 0.044}, "r2SCAN": {"vacuum_step_hafnia_less_silica_eV": -0.165, "slab_gap_eV": 2.857, "highest_filled_state_shares": {"O": 0.96, "Si": 0.0, "Hf": 0.04, "Ti": 0.0, "Lu": 0.0}, "lowest_empty_state_shares": {"O": 0.21, "Si": 0.01, "Hf": 0.02, "Ti": 0.76, "Lu": 0.01}, "threshold_shift_V": -1.224, "largest_force_left_eV_per_angstrom": 0.59, "dopants": {"Lu": {"effective_coordination_number": 5.75, "oxygen_bond_angstrom": 2.234, "share_of_its_oxygens_on_Si": 0.42, "share_of_its_oxygens_on_Hf": 0.71}, "Ti": {"effective_coordination_number": 3.82, "oxygen_bond_angstrom": 1.842, "share_of_its_oxygens_on_Si": 0.29, "share_of_its_oxygens_on_Hf": 0.57}}, "Si_O_Si_bridges": 40, "oxygens_on_one_Si": 16, "O_O_bonds": 0}, "structure_from_the_learned_potentials": {"cell_angstrom": [10.5, 10.5, 29.0], "elements": "O O O Si O O Si Si O O O O O O Si O O Si Si O O O Si O O Si Si Si Si O O O Si Si O O O O O O O O O Si O Si O O O O O O Si Si Si O Si O Si O Si O O Si O Si Si O O O O O O O Hf O O O Hf O O O Hf O O O O Hf Hf Hf O Hf Hf Hf O Hf Hf O Hf O Hf Hf O O O Hf Hf O O O O O Hf O O O Hf O O O Hf Hf O Hf O Hf Hf O O O O O O O O O Hf O O O O O O O O O Ti O O O Ti O Lu O O Lu O O Lu O Lu Lu Lu O O", "tags": "001010111011001110000110000011110101011110001100110011000111111100001100212122211211121222112121112111212212211112122212222121111112221122221212111111111111111111111", "positions_angstrom": [[1.993, 1.491, 8.986], [4.124, 2.274, 7.589], [2.096, 8.584, 12.398], [9.264, 4.665, 6.065], [8.692, 9.078, 10.195], [5.684, 2.677, 5.557], [4.913, 9.884, 9.663], [1.778, 4.666, 10.628], [7.986, 0.987, 10.356], [8.797, 4.752, 7.619], [3.454, 3.095, 13.074], [1.024, 5.684, 9.624], [2.145, 7.383, 8.049], [10.11, 0.345, 8.741], [7.179, 5.407, 10.787], [7.466, 8.004, 12.225], [3.088, 3.715, 9.926], [0.971, 0.713, 7.978], [4.201, 2.12, 5.983], [4.209, 0.537, 5.621], [8.827, 8.846, 6.074], [0.6, 3.66, 11.065], [8.662, 10.438, 9.326], [0.707, 1.694, 6.696], [6.186, 9.282, 6.054], [2.077, 8.446, 6.816], [9.853, 7.606, 6.384], [4.667, 9.713, 6.442], [3.319, 1.731, 13.867], [3.212, 5.188, 15.183], [4.542, 7.049, 16.906], [6.713, 4.523, 9.47], [0.854, 7.152, 9.014], [6.693, 1.353, 11.288], [7.365, 2.613, 7.688], [4.695, 9.165, 12.81], [4.688, 10.034, 8.03], [3.526, 9.639, 10.499], [8.553, 4.881, 11.617], [0.798, 8.33, 10.127], [2.814, 0.53, 12.845], [10.065, 7.369, 8.01], [2.804, 2.816, 5.41], [7.881, 3.848, 8.606], [5.466, 0.723, 10.407], [4.01, 6.571, 15.44], [1.689, 9.894, 7.421], [1.978, 3.761, 7.687], [9.173, 2.411, 12.305], [7.717, 6.724, 10.013], [3.549, 8.567, 6.141], [7.71, 10.076, 8.077], [3.335, 9.657, 12.144], [9.481, 3.53, 11.194], [2.926, 2.761, 8.556], [8.186, 3.61, 5.391], [1.425, 3.113, 6.302], [6.01, 8.726, 10.008], [6.366, 0.895, 14.36], [6.835, 2.656, 18.251], [7.417, 8.179, 10.603], [5.98, 5.628, 11.789], [6.244, 2.831, 11.588], [0.583, 8.64, 11.7], [9.304, 6.249, 5.648], [7.235, 2.443, 6.066], [7.643, 9.903, 6.467], [7.726, 0.898, 5.775], [8.966, 3.281, 9.679], [2.6, 5.427, 11.775], [0.268, 4.088, 5.731], [0.856, 7.983, 5.833], [8.387, 4.637, 23.556], [6.813, 5.738, 19.186], [1.843, 2.884, 23.18], [7.795, 7.582, 14.834], [8.384, 1.138, 23.552], [0.371, 9.886, 21.795], [9.758, 8.135, 22.081], [2.094, 10.181, 16.613], [1.7, 4.088, 18.8], [0.369, 2.887, 21.793], [9.934, 9.892, 19.229], [5.242, 8.002, 19.944], [9.48, 2.204, 16.857], [3.094, 9.892, 21.597], [8.723, 4.591, 15.182], [1.843, 9.885, 23.182], [1.844, 6.384, 23.176], [7.094, 6.385, 23.184], [4.186, 9.607, 18.085], [10.377, 3.044, 18.704], [4.509, 8.137, 22.078], [8.621, 6.261, 19.356], [3.138, 8.137, 23.548], [5.719, 9.784, 19.382], [4.941, 6.191, 18.757], [0.748, 6.628, 18.054], [7.09, 2.884, 23.181], [4.384, 4.649, 20.011], [5.067, 3.008, 19.001], [7.812, 3.196, 16.662], [0.694, 1.136, 23.608], [0.011, 6.921, 14.999], [3.138, 4.634, 23.547], [9.757, 1.135, 22.081], [6.208, 8.277, 13.773], [5.946, 8.139, 23.609], [5.619, 2.884, 21.79], [8.63, 7.177, 17.498], [7.411, 9.725, 18.397], [0.24, 4.821, 13.434], [2.807, 0.515, 18.403], [3.096, 6.387, 21.592], [0.71, 4.266, 16.114], [5.622, 6.387, 21.794], [4.505, 1.134, 22.081], [0.696, 4.638, 23.606], [3.017, 6.899, 19.009], [8.345, 9.886, 21.597], [7.092, 9.885, 23.181], [9.755, 4.636, 22.081], [8.388, 8.135, 23.554], [0.51, 0.786, 16.082], [0.696, 8.133, 23.607], [1.603, 5.806, 19.747], [9.997, 5.992, 16.617], [1.393, 9.726, 19.132], [10.057, 4.844, 20.002], [4.728, 4.473, 17.558], [3.849, 2.106, 17.726], [8.344, 6.385, 21.598], [0.372, 6.385, 21.787], [5.945, 4.635, 23.605], [4.661, 1.053, 19.878], [7.182, 2.014, 15.175], [4.508, 4.635, 22.076], [5.943, 1.135, 23.607], [3.09, 2.881, 21.593], [3.136, 1.137, 23.556], [9.866, 1.359, 19.792], [8.341, 2.889, 21.597], [9.58, 8.035, 19.969], [5.624, 9.886, 21.788], [1.23, 1.812, 17.752], [10.447, 7.342, 12.384], [9.477, 0.723, 13.206], [6.504, 9.91, 15.042], [0.1, 1.831, 14.273], [9.015, 4.516, 17.869], [10.303, 3.67, 14.652], [2.417, 1.968, 15.208], [2.506, 8.176, 17.335], [5.153, 6.738, 14.332], [2.766, 7.638, 15.221], [8.148, 9.078, 16.394], [9.339, 10.307, 14.76], [10.396, 10.074, 12.108], [2.802, 3.647, 16.654], [4.832, 1.278, 14.299], [1.722, 6.475, 13.63], [4.538, 4.086, 11.701], [8.944, 6.389, 13.505], [7.101, 0.654, 12.82], [9.944, 9.934, 17.255]]}, "structure_after_r2SCAN": {"cell_angstrom": [10.5, 10.5, 29.0], "elements": "O O O Si O O Si Si O O O O O O Si O O Si Si O O O Si O O Si Si Si Si O O O Si Si O O O O O O O O O Si O Si O O O O O O Si Si Si O Si O Si O Si O O Si O Si Si O O O O O O O Hf O O O Hf O O O Hf O O O O Hf Hf Hf O Hf Hf Hf O Hf Hf O Hf O Hf Hf O O O Hf Hf O O O O O Hf O O O Hf O O O Hf Hf O Hf O Hf Hf O O O O O O O O O Hf O O O O O O O O O Ti O O O Ti O Lu O O Lu O O Lu O Lu Lu Lu O O", "tags": "001010111011001110000110000011110101011110001100110011000111111100001100212122211211121222112121112111212212211112122212222121111112221122221212111111111111111111111", "positions_angstrom": [[1.993, 1.491, 8.986], [4.124, 2.274, 7.589], [2.013, 8.347, 12.317], [9.264, 4.665, 6.065], [8.701, 9.125, 10.188], [5.684, 2.677, 5.557], [4.91, 9.816, 9.634], [1.842, 4.581, 10.571], [7.904, 1.028, 10.31], [8.797, 4.752, 7.619], [3.522, 2.747, 13.123], [1.087, 5.712, 9.681], [2.145, 7.383, 8.049], [10.11, 0.345, 8.741], [7.255, 5.433, 10.713], [7.495, 7.977, 12.173], [3.137, 3.705, 9.901], [0.971, 0.713, 7.978], [4.201, 2.12, 5.983], [4.209, 0.537, 5.621], [8.827, 8.846, 6.074], [0.649, 3.546, 10.892], [8.647, 10.482, 9.319], [0.707, 1.694, 6.696], [6.186, 9.282, 6.054], [2.077, 8.446, 6.816], [9.853, 7.606, 6.384], [4.667, 9.713, 6.442], [3.314, 1.301, 13.755], [2.838, 4.732, 15.191], [4.646, 6.383, 16.577], [6.716, 4.527, 9.47], [0.854, 7.152, 9.014], [6.589, 1.323, 11.257], [7.365, 2.613, 7.688], [4.587, 8.65, 12.657], [4.688, 10.034, 8.03], [3.528, 9.372, 10.371], [8.597, 4.817, 11.496], [0.746, 8.339, 10.084], [2.866, 0.243, 12.597], [10.065, 7.369, 8.01], [2.804, 2.816, 5.41], [7.881, 3.848, 8.606], [5.358, 0.675, 10.405], [3.882, 5.955, 15.221], [1.689, 9.894, 7.421], [1.978, 3.761, 7.687], [9.277, 2.404, 12.349], [7.779, 6.74, 9.931], [3.549, 8.567, 6.141], [7.71, 10.076, 8.077], [3.308, 9.32, 11.995], [9.541, 3.444, 11.136], [2.926, 2.761, 8.556], [8.186, 3.61, 5.391], [1.425, 3.113, 6.302], [6.056, 8.701, 9.948], [6.285, 0.262, 14.191], [6.771, 1.973, 17.999], [7.46, 8.185, 10.565], [6.165, 5.749, 11.835], [6.192, 2.8, 11.677], [0.499, 8.526, 11.66], [9.304, 6.249, 5.648], [7.235, 2.443, 6.066], [7.643, 9.903, 6.467], [7.726, 0.898, 5.775], [8.969, 3.218, 9.637], [2.614, 5.262, 11.814], [0.268, 4.088, 5.731], [0.856, 7.983, 5.833], [8.3, 3.884, 23.264], [6.735, 4.963, 18.91], [1.756, 2.132, 22.888], [7.423, 6.818, 14.651], [8.298, 0.385, 23.26], [0.284, 9.133, 21.503], [9.671, 7.382, 21.79], [2.024, 9.591, 16.39], [1.602, 3.419, 18.521], [0.282, 2.134, 21.501], [9.962, 9.112, 18.968], [5.173, 7.255, 19.656], [9.36, 1.442, 16.883], [3.007, 9.139, 21.305], [8.62, 4.012, 14.91], [1.757, 9.132, 22.891], [1.757, 5.631, 22.884], [7.007, 5.632, 22.892], [4.082, 8.887, 17.839], [10.271, 2.304, 18.579], [4.423, 7.384, 21.787], [8.531, 5.514, 19.07], [3.051, 7.384, 23.257], [5.62, 9.042, 19.108], [4.888, 5.473, 18.434], [0.681, 5.959, 17.816], [7.004, 2.132, 22.889], [4.31, 3.934, 19.715], [4.99, 2.314, 18.7], [7.803, 2.527, 16.47], [0.608, 0.383, 23.317], [-0.142, 6.561, 14.934], [3.051, 3.882, 23.255], [9.67, 0.382, 21.789], [5.998, 7.495, 13.434], [5.86, 7.386, 23.317], [5.533, 2.131, 21.499], [8.542, 6.44, 17.23], [7.229, 8.963, 18.038], [0.16, 4.612, 13.209], [2.782, -0.148, 18.197], [3.009, 5.634, 21.301], [0.515, 3.549, 15.763], [5.535, 5.634, 21.502], [4.418, 0.382, 21.789], [0.61, 3.885, 23.314], [2.975, 6.151, 18.682], [8.258, 9.133, 21.306], [7.006, 9.133, 22.889], [9.669, 3.883, 21.79], [8.301, 7.382, 23.262], [0.419, 0.188, 15.96], [0.61, 7.38, 23.315], [1.545, 5.12, 19.487], [9.976, 5.29, 16.382], [1.391, 8.911, 18.828], [9.985, 4.109, 19.743], [4.637, 3.764, 17.256], [3.762, 1.422, 17.432], [8.257, 5.633, 21.306], [0.285, 5.632, 21.495], [5.859, 3.882, 23.314], [4.563, 0.339, 19.585], [7.236, 1.266, 15.027], [4.422, 3.882, 21.785], [5.857, 0.382, 23.315], [3.004, 2.128, 21.302], [3.05, 0.384, 23.265], [9.819, 0.545, 19.582], [8.255, 2.136, 21.305], [9.516, 7.284, 19.686], [5.537, 9.134, 21.496], [1.169, 1.137, 17.62], [10.345, 7.223, 12.311], [9.238, 0.318, 13.178], [6.406, 9.217, 14.674], [-0.146, 1.3, 14.268], [8.972, 3.846, 17.631], [10.122, 3.213, 14.164], [2.286, 1.39, 15.002], [2.391, 7.569, 17.136], [4.8, 5.825, 13.864], [2.832, 7.215, 15.006], [8.031, 8.337, 16.132], [9.179, 9.645, 14.474], [10.373, 9.97, 12.029], [2.608, 3.009, 16.473], [4.782, 0.77, 14.251], [1.575, 6.294, 13.506], [4.568, 4.178, 12.174], [8.91, 6.086, 13.366], [7.021, 0.41, 12.648], [9.871, 9.212, 16.995]]}, "run_times": ["melt and quench of 2 cells with the learned potential PET-MAD, 64 runs (165 atoms): 2,186 to 5,502 s each on 4 vCPUs (AMD EPYC, Intel Xeon).", "r²SCAN relaxation, 128 runs (165 atoms): 105 to 862 s each on 16 vCPUs (AMD EPYC, Intel Xeon).", "HSE06 single point, 4 runs (165 atoms): 472 to 562 s each on 16 vCPUs (AMD EPYC)."]}